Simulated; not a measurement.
{"title": "GeH₄(g) + Cl* → GeH₃* + HCl(g), at a surface Si atom on Cl-covered Si(110)", "sort": "exchange with a surface group", "process": "epitaxy on Si from the vapour, or its doping, pretreatment or contamination", "equation": "GeH₄(g) + Cl* → GeH₃* + HCl(g)", "surface": "Cl-covered Si(110): unreconstructed. Each dangling bond bears Cl. That layer is crowded, so taking an atom from it also relieves strain. The site is a surface Si atom. In the equation, * marks a group on the surface.", "molecules": ["germane"], "series": [{"series": "exchange with a surface group, as the reaction changes (crystal: Si; face: (110); cover of the other sites: Cl; at a surface Si atom)", "what_changes": "the reaction", "here": "GeH₄(g) + Cl* → GeH₃* + HCl(g)"}, {"series": "exchange with a surface group, as the face changes (reaction: GeH₄(g) + Cl* → GeH₃* + HCl(g); crystal: Si; cover of the other sites: Cl)", "what_changes": "the face", "here": "(110), at a surface Si atom"}, {"series": "exchange with a surface group, as the crystal changes (reaction: GeH₄(g) + Cl* → GeH₃* + HCl(g); face: (110); cover of the other sites: Cl)", "what_changes": "the crystal", "here": "Si, at a surface Si atom"}], "method": {"slab": "The slab has 5 atomic layers, and was built at the bulk's r²SCAN+rVV10 lattice constants. Its lowest layer is held, as is the underside's ending of H. The top's reconstruction and cover were chosen, and weren't tested against others. For this record DFT relaxed all but the 24 held atoms of the slab's 84 (Si₆₀H₁₂Cl₁₂), in a periodic cell of 11.53 by 10.87 Å at 90° (1.25 nm²) that is 27.5 Å high.", "dft": "Plane-wave PAW DFT in our DFT code, with a cutoff of 510 eV (around which the plane waves fade out), a 2×2 mesh of k-points shifted from Γ by 0.5 and 0.5 of a step, Gaussian smearing of 0.02 eV and a dipole correction. Each gas is one molecule in a box, at the same cutoff. Structures were converged on r²SCAN+rVV10's own forces, to 0.03 eV/Å unless a doubt says otherwise, by our optimiser, in which a learned potential only chooses the next point. Each energy is then a single point with a search for lower electronic states, magnetic ones included. The values in HSE06-D3(BJ), rev-vdW-DF2, RPBE and ωB97M-V are such single points on r²SCAN+rVV10's structures, and not those methods' own minima or saddles. RPBE has no dispersion term, so can put a state that dispersion binds, as it does a large adsorbed molecule, far too high.", "search": "Paths were searched with the potential PET-MAD (PET-MAD-S 1.6, learned from r²SCAN without spin), with D3(BJ) added. From 1 choice of reacting atoms it relaxed 99 poses with the bonds half made, tried to climb from 5 of them to saddles, and drove the bonds from 10 other starts, and found 13 paths, repeats included. One of the lowest paths was then tried in DFT. Each saddle has a negative curvature in DFT, and was followed down on both sides. A lower path, or another reaction altogether, may exist. Any barrier between the gas and the path's start wasn't searched for in DFT.", "clusters": "A value “on a cluster” is the slab's in ωB97M-V, plus the named method's less ωB97M-V's on H13ClGeSi4, which is cut from each structure around the reacting atoms, with H on its 9 cut bonds. A gas is its own cluster. Those runs are our DFT code's, all-electron and scalar-relativistic, with the functionals in x2c-TZVPPall with added diffuse functions, and with no counterpoise correction. CCSD(T) is on restricted Hartree–Fock orbitals, with a frozen core and frozen natural orbitals, in x2c-TZVPPall, and MP2 adds the step to x2c-QZVPPall with diffuse functions, without extrapolating. Whatever the cluster leaves out, such as most of a molecule's binding by dispersion, stays the hybrid's. As a test of the cut, the change from r²SCAN+rVV10 to ωB97M-V in the barrier differs by 0.17 eV between cluster and slab, or 5% of that value.", "zero_point_terms": "They are harmonic, from the vibrations of 10 atoms at and around the reacting bonds, with all the others held. Each is for r²SCAN+rVV10's own states, and needn't suit a method whose value is between others.", "warnings": "The optimiser's points go through the program's interface for dynamics, which can warn of a trajectory's energy whenever the search jumps to an unrelated structure. A real change of electronic state at a given structure shows against its single point, and is then listed as a doubt."}, "known_errors": ["This sort of step hasn't been checked against measurements. Where 17 of our saddles' energies from the gas were set against experiments, mostly for small molecules on silicon and metals, r²SCAN+rVV10 was off by 0.38 eV on average (70% of their mean size), and too low in 16. On the same structures the error was 0.30 eV (55%) in rev-vdW-DF2, 0.28 eV (51%) in RPBE.", "In 94 random steps of this kind, a second search with two to four times the tries found a path more than 0.1 eV lower, or one with no barrier, in 6, where barriers averaged 1.0 eV. Six slower ones hadn't ended, and neither search can find a mechanism that wasn't among its routes.", "On our structures, mostly of non-metals, VASP's single points repeated 133 of r²SCAN+rVV10's barriers to 0.008 eV on average (1% of their mean size), and 159 reaction energies to 0.012 eV (1%). A finer k-mesh moved such values by under 0.01 eV on average (under 1%), and by 0.17 eV at most.", "Energies are electronic ones, extrapolated to no smearing, with no zero-point, thermal or entropy terms and no spin–orbit coupling. They hold for this slab and coverage, and the slab's size wasn't varied for this case."], "reacting_bonds": {"site_and_mechanism": "the two bonds swap partners", "bonds_to_form": ["Ge85–Si5", "H86–Cl83"], "bonds_to_break": ["Ge85–H86", "Si5–Cl83"]}, "outcome": "One saddle was found on the path.", "values": [{"quantity": "barrier", "definition": "The energy of the saddle less that of the path's start.", "eV": {"r²SCAN+rVV10": 3.54, "CCSD(T) on a cluster": 3.68, "HSE06-D3(BJ)": 3.46, "rev-vdW-DF2": 3.3, "RPBE": 4.18, "ωB97M-V": 3.7}, "agreement": "The slab's 4 methods with dispersion span 0.40 eV, or 11% of r²SCAN+rVV10's value.", "zero_point_term_to_add_eV": {"r²SCAN+rVV10": -0.05}}, {"quantity": "saddle's energy from the gas", "definition": "The energy of the saddle less that of the reactants apart. It's negative where the saddle lies below the gas's level.", "eV": {"r²SCAN+rVV10": 3.38, "CCSD(T) on a cluster": 3.49, "HSE06-D3(BJ)": 3.25, "rev-vdW-DF2": 3.14, "RPBE": 4.26, "ωB97M-V": 3.5}, "agreement": "The slab's 4 methods with dispersion agree on the sign, and span 0.36 eV, or 11% of r²SCAN+rVV10's value. RPBE, without dispersion, has the same sign as r²SCAN+rVV10.", "zero_point_term_to_add_eV": {"r²SCAN+rVV10": -0.03}}, {"quantity": "reverse barrier", "definition": "The energy of the saddle less that of the path's end.", "eV": null, "withheld_because": ["The path's end lies far above the products apart, with the same bonds, so it's a strained form, and not the product at rest."]}, {"quantity": "largest rise", "definition": "Each method's own largest rise from one state to a later one, between the reactants and the products, among the states that it calculated. In r²SCAN+rVV10 it's from the path's start to the saddle.", "eV": {"r²SCAN+rVV10": 3.54, "CCSD(T) on a cluster": 3.68, "HSE06-D3(BJ)": 3.46, "rev-vdW-DF2": 3.3, "RPBE": 4.26, "ωB97M-V": 3.7}, "agreement": "The slab's 4 methods with dispersion span 0.40 eV, or 11% of r²SCAN+rVV10's value.", "zero_point_term_to_add_eV": {"r²SCAN+rVV10": -0.05}}, {"quantity": "adsorption energy", "definition": "The energy of the path's start less that of the reactants apart. It's negative where the gas binds, before it reacts. Only places near the reacting sites were searched.", "eV": {"r²SCAN+rVV10": -0.16, "CCSD(T) on a cluster": -0.19, "HSE06-D3(BJ)": -0.21, "rev-vdW-DF2": -0.16, "RPBE": 0.08, "ωB97M-V": -0.2}, "agreement": "The slab's 4 methods with dispersion agree on the sign, and span 0.05 eV, or 31% of r²SCAN+rVV10's value. RPBE, without dispersion, has the opposite sign to r²SCAN+rVV10.", "zero_point_term_to_add_eV": {"r²SCAN+rVV10": 0.02}}, {"quantity": "reaction energy", "definition": "The energy of the products apart less that of the reactants apart. It's negative where the step releases energy. The surface after was relaxed from this path's end, and may not be in its lowest form.", "eV": {"r²SCAN+rVV10": 0.55, "CCSD(T) on a cluster": 0.42, "HSE06-D3(BJ)": 0.47, "rev-vdW-DF2": 0.48, "RPBE": 0.71, "ωB97M-V": 0.48}, "agreement": "The slab's 4 methods with dispersion agree on the sign, and span 0.08 eV, or 15% of r²SCAN+rVV10's value. RPBE, without dispersion, has the same sign as r²SCAN+rVV10.", "zero_point_term_to_add_eV": {"r²SCAN+rVV10": -0.01}}, {"quantity": "reaction energy before anything leaves", "definition": "The energy of the path's end less that of the reactants apart.", "eV": null, "withheld_because": ["The path's end lies far above the products apart, with the same bonds, so it's a strained form, and not the product at rest."]}, {"quantity": "desorption energy of what leaves", "definition": "The energy of the products apart less that of the path's end. It includes the surface's relaxation afterwards, and no barrier to it was searched for.", "eV": null, "withheld_because": ["The path's end lies far above the products apart, with the same bonds, so it's a strained form, and not the product at rest."]}], "rate_constants": {"about": "log₁₀ of rates in s⁻¹ over one saddle at one site, by harmonic transition-state theory. Each takes its method's energies, and r²SCAN+rVV10's quantum vibrations of the atoms that the zero-point terms cover, with those under 50 cm⁻¹ raised to that. The spread is that of the methods with dispersion. It isn't the whole error, since tunnelling, other paths, anharmonic motion and the other atoms' entropy are left out. None is given where a barrier is too low for the theory, or from a molecule that the method binds by under 3kT. They haven't been checked against measurements, and aren't rates of growth or etching.", "tables": [{"of": "From the gas over the saddle. It's for a free site and an ideal gas at 1 Torr, and holds while adsorbed molecules mostly desorb again. None is given where they would mostly fill the site.", "rates": [{"celsius": 400, "log10_per_second": {"r²SCAN+rVV10": -23.1, "CCSD(T) on a cluster": -23.9, "HSE06-D3(BJ)": -22.1, "rev-vdW-DF2": -21.3, "RPBE": -29.7, "ωB97M-V": -24.0}, "spread_in_decades": 2.7}, {"celsius": 600, "log10_per_second": {"r²SCAN+rVV10": -17.2, "CCSD(T) on a cluster": -17.8, "HSE06-D3(BJ)": -16.4, "rev-vdW-DF2": -15.8, "RPBE": -22.2, "ωB97M-V": -17.9}, "spread_in_decades": 2.1}, {"celsius": 800, "log10_per_second": {"r²SCAN+rVV10": -13.4, "CCSD(T) on a cluster": -13.9, "HSE06-D3(BJ)": -12.8, "rev-vdW-DF2": -12.3, "RPBE": -17.5, "ωB97M-V": -14.0}, "spread_in_decades": 1.7}, {"celsius": 1000, "log10_per_second": {"r²SCAN+rVV10": -10.8, "CCSD(T) on a cluster": -11.2, "HSE06-D3(BJ)": -10.3, "rev-vdW-DF2": -9.8, "RPBE": -14.3, "ωB97M-V": -11.3}, "spread_in_decades": 1.5}]}, {"of": "From the path's start over the saddle. The molecule can desorb instead, so this doesn't rank gases by how readily they react.", "rates": [{"celsius": 400, "log10_per_second": {"r²SCAN+rVV10": null, "CCSD(T) on a cluster": null, "HSE06-D3(BJ)": -14.8, "rev-vdW-DF2": null, "RPBE": null, "ωB97M-V": null}}]}]}, "states": {"about": "All of these are r²SCAN+rVV10's, unless a key names another method. An atom's number is its place in the cell, and a bonded neighbour is any atom within about 1.3 times the sum of the covalent radii, which at a saddle can be a mere contact. Energies count from the surface before the step, with any arriving gas far away. An imaginary wavenumber is from DFT's curvature along a direction that the optimiser's model gave, so its size is a lower limit. Stiff vibrations are the harmonic ones above 1300 cm⁻¹, of the atoms around the reacting bonds alone. Bader's charges are left out where their basins were doubtful, and on a slab with covalent bonds between like atoms, where their signs can mislead. Löwdin's are on another scale, and are too positive by the electrons that their orbitals miss, as their mean shows. A slab's gap and edges are those of the whole thin slab at its k-points, surface states and underside included, so they aren't the material's own. Those points omit Γ, so they can overstate even the slab's gap, and serve only to compare states. Where a molecule has no bound empty level, its LUMO is a state of its box. The dipole is the whole cell's, and is positive where its positive end is on top.", "in_order": [{"state": "the surface before the step", "is": "a minimum", "lengths_Å": {"Si5–Cl83": 2.05}, "bonded_neighbours_Å": {"Si5": "Cl83 2.05, Si3 2.32, Si2 2.32, Si17 2.34", "Cl83": "Si5 2.05"}, "loewdin_charges_e": {"Si5": 0.34, "Cl83": -0.18, "mean of all atoms": 0.05}, "gap_eV": {"r²SCAN+rVV10": 2.05, "HSE06-D3(BJ)": 2.49}, "band_edges_from_the_vacuum_eV": {"r²SCAN+rVV10": {"highest_filled": -6.44, "lowest_empty": -4.39}, "HSE06-D3(BJ)": {"highest_filled": -6.77, "lowest_empty": -4.28}}, "dipole_e_Å": -0.85}, {"state": "the arriving gas", "is": "a molecule of GeH₄", "lengths_Å": {"Ge85–H86": 1.52}, "stiff_vibrations_per_cm": [2165, 2175, 2176, 2176], "bonded_neighbours_Å": {"Ge85": "H86 1.52, H89 1.52, H88 1.52, H87 1.52", "H86": "Ge85 1.52"}, "loewdin_charges_e": {"Ge85": 0.39, "H86": -0.04, "mean of all atoms": 0.04}, "homo_lumo_gap_eV": {"r²SCAN+rVV10": 8.5, "HSE06-D3(BJ)": 8.66}}, {"state": "the path's start", "is": "a minimum", "energy_eV": -0.16, "lengths_Å": {"Ge85–Si5": 5.34, "H86–Cl83": 4.23, "Ge85–H86": 1.52, "Si5–Cl83": 2.05}, "stiff_vibrations_per_cm": [2156, 2165, 2168, 2169], "bonded_neighbours_Å": {"Si5": "Cl83 2.05, Si3 2.32, Si2 2.32, Si17 2.33", "Cl83": "Si5 2.05", "Ge85": "H88 1.52, H87 1.52, H86 1.52, H89 1.52", "H86": "Ge85 1.52"}, "loewdin_charges_e": {"Si5": 0.34, "Cl83": -0.18, "Ge85": 0.37, "H86": -0.05, "mean of all atoms": 0.05}, "gap_eV": {"r²SCAN+rVV10": 2.05, "HSE06-D3(BJ)": 2.49}, "dipole_e_Å": -0.86}, {"state": "the saddle", "is": "a saddle", "energy_eV": 3.38, "lengths_Å": {"Ge85–Si5": 2.79, "H86–Cl83": 1.5, "Ge85–H86": 1.96, "Si5–Cl83": 3.08}, "angles_deg": {"H86–Ge85–Si5": 40, "Cl83–Si5–Ge85": 63, "Ge85–H86–Cl83": 125, "Si5–Cl83–H86": 22}, "imaginary_wavenumber_per_cm": 183, "stiff_vibrations_per_cm": [2166, 2200, 2218], "bonded_neighbours_Å": {"Si5": "H86 1.79, Si3 2.31, Si2 2.31, Si17 2.40, Ge85 2.79", "Cl83": "H86 1.50", "Ge85": "H89 1.51, H88 1.52, H87 1.52, H86 1.96, Si5 2.79", "H86": "Cl83 1.50, Si5 1.79, Ge85 1.96"}, "loewdin_charges_e": {"Si5": 0.08, "Cl83": -0.21, "Ge85": 0.44, "H86": 0.12, "mean of all atoms": 0.05}, "gap_eV": {"r²SCAN+rVV10": 1.96, "HSE06-D3(BJ)": 2.42}, "dipole_e_Å": -0.58}, {"state": "the path's end", "is": "a minimum", "energy_eV": 2.9, "lengths_Å": {"Ge85–Si5": 2.5, "H86–Cl83": 1.3, "Ge85–H86": 2.95, "Si5–Cl83": 3.07}, "stiff_vibrations_per_cm": [2153, 2173, 2187, 2620], "bonded_neighbours_Å": {"Si5": "Si3 2.31, Si2 2.33, Si17 2.43, Ge85 2.50", "Cl83": "H86 1.30", "Ge85": "H87 1.52, H89 1.52, H88 1.52, Si5 2.50", "H86": "Cl83 1.30"}, "loewdin_charges_e": {"Si5": 0.02, "Cl83": -0.08, "Ge85": 0.31, "H86": 0.21, "mean of all atoms": 0.05}, "gap_eV": {"r²SCAN+rVV10": 1.97, "HSE06-D3(BJ)": 2.41}, "dipole_e_Å": -0.69}, {"state": "the surface after the step", "is": "a minimum", "lengths_Å": {"Ge85–Si5": 2.45}, "stiff_vibrations_per_cm": [2176, 2206, 2218], "bonded_neighbours_Å": {"Si5": "Si2 2.33, Si3 2.33, Si17 2.38, Ge85 2.45", "Ge85": "H87 1.51, H88 1.51, H89 1.52, Si5 2.45"}, "loewdin_charges_e": {"Si5": 0.01, "Ge85": 0.3, "mean of all atoms": 0.05}, "gap_eV": {"r²SCAN+rVV10": 2.03, "HSE06-D3(BJ)": 2.46}, "band_edges_from_the_vacuum_eV": {"r²SCAN+rVV10": {"highest_filled": -6.25, "lowest_empty": -4.22}, "HSE06-D3(BJ)": {"highest_filled": -6.56, "lowest_empty": -4.1}}, "dipole_e_Å": -0.72}, {"state": "the leaving gas", "is": "a molecule of HCl", "lengths_Å": {"H86–Cl83": 1.28}, "stiff_vibrations_per_cm": [2975], "bonded_neighbours_Å": {"Cl83": "H86 1.28", "H86": "Cl83 1.28"}, "loewdin_charges_e": {"Cl83": -0.19, "H86": 0.28, "mean of all atoms": 0.05}, "homo_lumo_gap_eV": {"r²SCAN+rVV10": 7.77, "HSE06-D3(BJ)": 8.29}}]}, "structures": {"about": "Positions in Å of the reacting groups and the atoms that hold them, with the vacuum along +z. The slab is periodic in its plane, so two bonded atoms may be printed a cell apart. The minima and saddles are r²SCAN+rVV10's.", "the path's start": "Si2 3.84 1.40 14.83; Si3 7.69 1.40 14.83; Si5 5.77 2.70 14.79; Si17 5.77 4.10 12.93; Cl83 5.77 3.58 16.63; Ge85 5.76 1.75 20.04; H86 5.76 0.37 19.39; H87 7.01 2.50 19.62; H88 4.53 2.52 19.61; H89 5.76 1.58 21.55", "the saddle": "Si2 3.77 1.32 14.81; Si3 7.76 1.32 14.81; Si5 5.77 2.48 14.93; Si17 5.76 4.05 13.11; Cl83 5.75 5.34 16.09; Ge85 5.77 2.71 17.71; H86 5.76 3.84 16.10; H87 7.03 3.47 18.06; H88 4.50 3.47 18.07; H89 5.77 1.29 18.22", "the path's end": "Si2 3.88 1.31 14.78; Si3 7.75 1.31 14.60; Si5 5.84 2.52 15.10; Si17 5.77 4.03 13.21; Cl83 5.46 5.16 16.63; Ge85 5.97 2.40 17.60; H86 4.28 4.62 16.63; H87 7.09 3.25 18.14; H88 4.64 2.87 18.18; H89 6.18 0.95 17.99"}, "run_times": ["relaxations with the learned potential PET-MAD and D3(BJ) (84 atoms): 43 s on 8 vCPUs (AMD EPYC).", "search for the step's paths with the learned potential PET-MAD and D3(BJ) (89 atoms): 1,177 s on 16 vCPUs (AMD EPYC).", "r²SCAN+rVV10 relaxation in our DFT code, with the learned potential PET-MAD choosing the steps, 3 runs (84 to 89 atoms): 34 to 76 s each on 16 vCPUs (AMD EPYC).", "r²SCAN+rVV10 single point in our DFT code, with a search for lower electronic states, 6 runs (84 to 89 atoms): 54 to 137 s each on 16 vCPUs (AMD EPYC, Intel Xeon).", "r²SCAN+rVV10 relaxation of a molecule in our DFT code, with the learned potential PET-MAD choosing the steps, 2 runs (2 to 5 atoms): 14 to 18 s each on 8 vCPUs (AMD EPYC).", "r²SCAN+rVV10 single point of a molecule in our DFT code, with a search for lower electronic states, 2 runs (2 to 5 atoms): 14 to 19 s each on 8 vCPUs (AMD EPYC).", "r²SCAN+rVV10 search for saddles and their ends in our DFT code, with the learned potential PET-MAD choosing the steps (89 atoms): 399 s on 16 vCPUs (AMD EPYC).", "rev-vdW-DF2 single point of a molecule in our DFT code, with a search for lower electronic states, 2 runs (2 to 5 atoms): 11 to 13 s each on 8 vCPUs (AMD EPYC).", "RPBE single point of a molecule in our DFT code, with a search for lower electronic states, 2 runs (2 to 5 atoms): 6 to 8 s each on 8 vCPUs (AMD EPYC).", "HSE06-D3(BJ) single point of a molecule in our DFT code, with a search for lower electronic states, 2 runs (2 to 5 atoms): 9 to 16 s each on 8 vCPUs (AMD EPYC).", "ωB97M-V single point of a molecule in our DFT code, with a search for lower electronic states, 2 runs (2 to 5 atoms): 30 to 36 s each on 8 vCPUs (AMD EPYC).", "rev-vdW-DF2 single point in our DFT code, with a search for lower electronic states (84 atoms): 50 s on 16 vCPUs (AMD EPYC).", "RPBE single point in our DFT code, with a search for lower electronic states (84 atoms): 40 s on 16 vCPUs (AMD EPYC).", "HSE06-D3(BJ) single point in our DFT code, with a search for lower electronic states (84 atoms): 14 s on one H200.", "ωB97M-V single point in our DFT code, with a search for lower electronic states (84 atoms): 48 s on one H200.", "rev-vdW-DF2 single points on 4 structures in our DFT code, with a search for lower electronic states (89 atoms): 262 s on 16 vCPUs (AMD EPYC).", "RPBE single points on 4 structures in our DFT code, with a search for lower electronic states (89 atoms): 162 s on 16 vCPUs (AMD EPYC).", "HSE06-D3(BJ) single points on 4 structures in our DFT code, with a search for lower electronic states (89 atoms): 53 s on one H200.", "ωB97M-V single points on 4 structures in our DFT code, with a search for lower electronic states (89 atoms): 157 s on one H200.", "r²SCAN+rVV10 force constants by finite differences in our DFT code, 5 runs (84 to 89 atoms): 261 to 1,108 s each on 16 vCPUs (AMD EPYC, Intel Xeon).", "r²SCAN+rVV10 force constants by finite differences in our DFT code, 2 runs (2 to 5 atoms): 29 to 53 s each on 8 vCPUs (AMD EPYC).", "single points of a molecule or a capped cluster in HSE06-D3(BJ), ωB97M-V, r²SCAN+rVV10, in a triple-zeta basis, in our DFT code, 7 runs (2 to 19 atoms): 3 to 13 s each on 8 vCPUs (AMD EPYC).", "CCSD(T) of a molecule or a capped cluster in a triple-zeta basis, with MP2 in a quadruple-zeta one, in our DFT code, 3 runs (2 to 14 atoms): 4 to 58 s each on 8 vCPUs (AMD EPYC).", "CCSD(T) of a molecule or a capped cluster in a triple-zeta basis, with MP2 in a quadruple-zeta one, in our DFT code, 4 runs (17 to 19 atoms): 44 to 76 s each on 16 vCPUs (AMD EPYC)."]}